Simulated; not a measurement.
{"formula": "MnFeBr6", "space_group": "C2/c", "property": "magnetic ordering temperature, exchange couplings and magnons", "method": {"name": "r²SCAN+U+rVV10 (U = 1.7 eV on Mn and 2.5 eV on Fe) fit to collinear orders' energies, with a classical Monte Carlo", "program": "The DFT code and UppASD 6.0.2", "known_error": "On oxides and fluorides with a U it was mostly too low, and came within a quarter of the measured ordering temperature for 7 of 9 in our first test but only 1 of 11 in a second, where it gave 0.1 to 2 times the measured one, and it was far too high for a ferromagnetic iodide."}, "notes": ["These values belong to the calculated collinear order, which may well not be the real one, and another order would have others.", "The couplings are from the energies of collinear orders, with the relaxed crystal held. 21 runs were made, in cells of up to 32 atoms. The k-meshes have 24 to 42 points.", "The Curie–Weiss temperature is much rougher than an ordering temperature, and can have the wrong sign where couplings compete.", "With a U the couplings and magnons may still be too strong. Classical spins order too low, which can hide that in the temperature.", "The remaining notes are on the crystal's structure and ground state.", "In our tests on five chlorides and bromides, the gap in r²SCAN with a U was up to 1.5 eV too narrow.", "r²SCAN+U+rVV10 can choose the wrong magnetic order, or give one to a crystal that really has none."], "caution": "Some of these results are doubtful; see the notes after them.", "structure": {"cell": {"a": 6.601, "b": 10.952, "c": 12.263, "beta": 92.88}, "sites": [["Mn", "4e", 0, 0.1691, 0.25], ["Fe", "4e", 0, 0.5119, 0.25], ["Br", "8f", 0.146, 0.3342, 0.369], ["Br", "8f", 0.1708, 0.3412, 0.8752], ["Br", "8f", 0.1781, 0.0106, 0.3655]], "relaxed_in": "r²SCAN+U+rVV10 (U = 1.7 eV on Mn and 2.5 eV on Fe)", "starting_structure": "a calculated one, made by putting other elements into a structure from the Materials Project or the Crystallography Open Database and relaxing it with the learned potential PET-OMat"}, "values": {"neel_temperature_K": null}, "ground_state": {"method": "r²SCAN+U+rVV10", "program": "dft", "energy_above_hull_meV_per_atom": 37, "magnetic_order": "antiferromagnetic"}, "notes_on_the_results": {"notes": ["The fit is too poor for any of the figures below to be given as a value. Such a misfit comes from couplings of more than two spins, from orbitals that are filled differently in different orders, or from longer couplings than could be fitted.", "They are fitted to E = −Σ J e·e over pairs of unit vectors, so a positive J favours parallel spins. There are 7 couplings, out to 6.6 Å, which take in those of longer bonds. Of the couplings, 4 are too small to tell from none, and taken as none. The fit misses the energies by 1.4 meV per spin, where those energies span 22 meV per spin. The spins are Mn 4.0 and Fe 5.0 μB, by the orders' net moments.", "The chief couplings in meV, each with the first atom's number of such neighbours and how their spins lie: Mn–Fe −5.78 (2 at 3.72 Å, opposed), −7.32 (1 at 3.75 Å, opposed); Fe–Fe −3.51 (2 at 6.60 Å, parallel).", "All of one atom's couplings add up to: Mn +18.9, Fe +11.9 meV. In such a sum each counts as positive where it favours this order. In the model, parallel spins lie 19 meV per spin above this order, with the structure held.", "Cooled in UppASD, the model ends in a spiral or canted state, 0.05 meV per spin below this order. That gain is 0.7% of the cooled state's energy. In that state the Mn–Fe pairs at 3.72 Å that are opposed in this order have a mean cosine of −0.84, and the Fe–Fe pairs at 6.60 Å that are parallel in this order have a mean cosine of +0.42. The gain is under twice what the fit misses its own energies by, so it doesn't show which state is really lower.", "In a classical Monte Carlo (UppASD) the cooled state orders at 6.6 K, against 61 K in mean field. That state isn't the collinear order that was calculated, but is nearly level with it and has no net moment either. In one direction its order has next to no stiffness, since its layers or chains are hardly coupled or since couplings cancel, and a lone layer or chain of such spins never quite orders. So the Monte Carlo's figure is only an estimate: the temperature at which the order spreads across the finite sample that was simulated, or across one of its layers. Whether and where the real crystal orders would depend on its anisotropy and on quantum fluctuations, which are left out. The Curie–Weiss temperature is −88 K for these classical spins.", "With the same couplings, quantum spins that all had one S would have mean-field and Curie–Weiss temperatures (S + 1)/S times as large as these classical ones. But the model's moments differ in size, and if the real spins do too, no such factor holds.", "The remaining notes are on the crystal's structure and ground state.", "The crystal's relaxation began in space group P-31c with 16 atoms in the primitive cell, and didn't keep that symmetry."]}, "run_times": {"this_property": ["r²SCAN+U+rVV10 single point, 21 runs (spin-polarised): from 11 s (16 atoms, 42 k-points) to 53 s (32 atoms, 24 k-points) on 16 vCPUs, summing to 8.4 min.", "UppASD, classical Heisenberg Monte Carlo temperature scan with the model's ground state (4 spins and 8 couplings per cell, supercells of some thousands of spins): 59 s on 16 vCPUs (AMD EPYC).", "Together these used 2.5 vCPU-hours."]}}